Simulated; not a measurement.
{"formula": "HfTiZn2", "space_group": "P4/mmm", "property": "relaxed structure and formation energy", "method": {"name": "r²SCAN", "program": "dft", "known_error": "On alloys and other crystals with few anions or none in our tests, it missed measured formation enthalpies by 0.05 eV per atom and volumes by 1.5% on average. Its competing phases and elements may have used any of our builds. Put on one zero, their energies agreed within 0.13 meV per atom in nine of ten, but about one magnetic run in fifty ended in another state."}, "notes": ["A learned potential took the relaxation's first steps, and DFT finished it. No distortion of lower symmetry was looked for, except any that an order of spins or orbitals brings, so the crystal may be unstable against one.", "The values with spin–orbit coupling rest on a further run, with no atom moved. All the others leave it out.", "The hull is built from a list of measured and predicted phases of these elements, in the same method. Most of those were relaxed by a learned potential and then loosely by DFT, which in a few left the potential's cell as it was.", "In our tests the cohesive energies of 22 transition metals missed by 0.4 eV per atom on average, and a compound carries its elements' errors in proportion.", "The states at the Fermi level are averaged over about 0.1 eV.", "The formation energy is relative to hcp Hf, ω-Ti (lower in r²SCAN than its usual form) and hcp Zn."], "structure": {"cell": {"a": 3.202, "c": 6.401}, "sites": [["Hf", "1a", 0, 0, 0], ["Ti", "1b", 0, 0, 0.5], ["Zn", "2h", 0.5, 0.5, 0.2687]], "relaxed_in": "r²SCAN", "before_relaxation": {"source": "a calculated one from the Alexandria database", "space_group": "P4/mmm", "cell": {"a": 3.221, "c": 6.465}, "sites": [["Hf", "1a", 0, 0, 0], ["Ti", "1b", 0, 0, 0.5], ["Zn", "2h", 0.5, 0.5, 0.2685]]}}, "values": {"formation_energy_eV_per_atom": -0.23, "energy_above_hull_meV_per_atom": 24, "cohesive_energy_eV_per_atom": 3.73, "band_gap_eV": 0.0, "states_at_fermi_level_per_eV_per_atom": 0.24, "unenhanced_sommerfeld_coefficient_mJ_per_K2_per_mol_of_atoms": 0.56, "density_g_per_cm3": 9.03, "volume_Å3_per_atom": 16.41, "magnetic_order": "none", "formation_energy_with_spin_orbit_eV_per_atom": -0.23, "band_gap_with_spin_orbit_eV": 0.0, "states_at_fermi_level_with_spin_orbit_per_eV_per_atom": 0.24, "dimensions_of_bonding": 3, "is_polar": false, "nearest_neighbours_Å": {"Ti–Zn": 2.71, "Hf–Zn": 2.84}, "neighbours": {"Hf": "8 Zn at 2.84 Å, 2 Ti at 3.20 Å and 4 Hf at 3.20 Å", "Ti": "8 Zn at 2.71 Å, 2 Hf at 3.20 Å and 4 Ti at 3.20 Å", "Zn": "4 Ti at 2.71 Å, 4 Hf at 2.84 Å and 5 Zn (1 at 2.96 and 4 at 3.20 Å)"}, "lowest_mixture_of_other_formulas": [{"formula": "TiZn", "space_group": "P4/mmm", "share_of_atoms": 0.5, "formation_energy_eV_per_atom": -0.263, "structure_is_by_analogy": true}, {"formula": "Hf6Zn7", "space_group": "R-3m", "share_of_atoms": 0.406, "formation_energy_eV_per_atom": -0.256, "structure_is_from": "OQMD"}, {"formula": "Hf2Zn", "space_group": "I4/mmm", "share_of_atoms": 0.094, "formation_energy_eV_per_atom": -0.202, "structure_is_from": "the Materials Project"}], "energy_above_that_mixture_meV_per_atom": 24}, "notes_on_the_results": {"notes": ["Another structure of this formula, one from the Materials Project in space group Fm-3m, lies 7 meV per atom above the crystal.", "No lower state came from starting with parallel or opposed spins.", "It has no gap, as the valence and conduction bands overlap, by at least 0.61 eV.", "With spin–orbit coupling it has no gap, as the valence and conduction bands overlap by at least 0.56 eV. Without it there is none, as they overlap by at least 0.61 eV. The two overlaps come from different k-points, so a change in them needn't all be the coupling's."]}, "run_times": {"relaxation_and_ground_state": ["The learned potential PET-MAD, first guess at the structure, which DFT may not use (4 atoms): 9 s on 4 vCPUs (AMD EPYC).", "r²SCAN single point, 10 runs: from 6 s (4 atoms, 486 k-points, light settings) to 19 s (8 atoms, 256 k-points, spin-polarised, light settings) on 4 vCPUs (AMD EPYC), summing to 1.8 min.", "r²SCAN relaxation (4 atoms, 512 k-points, 4 steps): 9 s on 4 vCPUs (AMD EPYC).", "r²SCAN relaxation (4 atoms, 3,150 k-points, 5 steps): 12 s on 16 vCPUs (AMD EPYC).", "r²SCAN single point with band energies, 3 runs (4 atoms, 648 k-points): from 7 s (bands at 20 k-points) to 11 s (bands at 288 k-points) on 4 vCPUs (AMD EPYC), summing to 26 s.", "r²SCAN single point with band energies (4 atoms, 648 k-points, bands at 931 k-points): 8 s on 16 vCPUs (Intel Xeon).", "r²SCAN single point with density of states (4 atoms, 1,944 k-points): 16 s on 4 vCPUs (AMD EPYC).", "r²SCAN+SOC single point with density of states (4 atoms, 1,944 k-points): 14 s on 16 vCPUs (AMD EPYC).", "r²SCAN+SOC single point with band energies (4 atoms, 1,944 k-points, bands at 12 k-points): 10 s on 16 vCPUs (AMD EPYC).", "Together these used 23 vCPU-minutes."]}}